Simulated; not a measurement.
{"formula": "Na2LaCeSe4", "space_group": "P2/m", "property": "Bader charges", "method": {"name": "r²SCAN+rVV10, with Bader's analysis of the density", "program": "our DFT code", "known_error": "In our tests on over 100 crystals, our DFT code's and VASP's mean charges of an element differed by 0.01 e in the median, and by about 0.3 e at most, in perchlorates, where our DFT code's match a calculation with all the electrons."}, "notes": ["A Bader charge is not an oxidation state: in a salt it's usually smaller, and in an alloy it also counts how the atoms share the space.", "Our own script averages the atoms' charges, and gives any maximum of the density on a bond between two like atoms of a non-metal or metalloid to those atoms.", "The remaining notes are on the crystal's structure and ground state.", "r²SCAN leaves the 4f electron of trivalent Ce at the Fermi level, which can make an insulator a metal. A partly filled 4f shell has several states in r²SCAN, and a calculation can end in one that is up to 0.1 eV per atom above the lowest.", "r²SCAN+rVV10 can choose the wrong magnetic order, or give one to a crystal that really has none."], "caution": "The crystal's structure or ground state is in some doubt; see the notes after the results.", "values": {"mean_charges_e": {"Na": 0.86, "La": 1.84, "Ce": 1.81, "Se": -1.34}, "mean_basin_volumes_Å3": {"Na": 9.9, "La": 21.9, "Ce": 21.3, "Se": 39.7}}, "structure": {"cell": {"a": 7.285, "b": 4.327, "c": 7.494, "beta": 110.07}, "sites": [["Na", "1a", 0, 0, 0], ["Na", "1f", 0, 0.5, 0.5], ["La", "1e", 0.5, 0.5, 0], ["Ce", "1g", 0.5, 0, 0.5], ["Se", "2m", 0.2583, 0, 0.7503], ["Se", "2n", 0.2594, 0.5, 0.2554]], "relaxed_in": "r²SCAN+rVV10", "starting_structure": "a calculated one from the Alexandria database"}, "ground_state": {"method": "r²SCAN+rVV10", "program": "our DFT code", "energy_above_hull_meV_per_atom": 0, "magnetic_order": "antiferromagnetic", "kind_of_order_is_decided_in_this_method": false}, "notes_on_the_results": {"notes": ["The remaining notes are on the crystal's structure and ground state.", "The magnetic order is undecided, since the lowest states are too close to rank with confidence.", "The gap depends on the order: in r²SCAN+rVV10 and on the same k-points, another state, with a net moment of 1.0 μB per formula unit, has a gap that is 0.07 eV narrower.", "Beside the open 4f shell of trivalent Ce, the gap in r²SCAN+rVV10 usually opens at the 4f levels, and one of this size was typically a third of HSE06's in our tests."]}, "run_times": {"this_property": ["Our DFT code, r²SCAN+rVV10 single point with Bader charges (16 atoms, 90 k-points, spin-polarised): 61 s on 16 vCPUs (AMD EPYC)."]}}